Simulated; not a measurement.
{"formula": "Y3Ga5SiO14", "space_group": "P3", "property": "large polarons", "method": {"name": "r²SCAN, by Fröhlich's model and Feynman's solution of it, from the band masses, the Born charges and the vibrations at Γ", "program": "dft", "known_error": "In our tests on six simple semiconductors and halides, the electrons' coupling lay within 20% of the value that follows from measurements in five (listed by Devreese, arXiv:cond-mat/0004497) and was half of it in CuCl (whose measured phonon we took from memory), and holes, edges of d or f bands and compounds of Pb, Bi or Po weren't tested."}, "notes": ["Masses are in electron masses, at the polar phonons' energy from each band edge, and α is the Fröhlich coupling. The model leaves out short-range forces, which can trap a carrier whatever its α.", "Here k is in the reciprocal vectors of the cell that is given.", "The remaining notes are on the crystal's structure and ground state.", "The gap in r²SCAN is typically 20 to 30% too narrow, by our tests."], "values": {"electron_frohlich_coupling": 2.56, "electron_polaron_binding_meV": 136, "electron_polaron_mass_m_e": 0.66, "hole_frohlich_coupling": null, "hole_polaron_binding_meV": null, "hole_polaron_mass_m_e": null, "mean_longitudinal_polar_phonon_meV": 51}, "structure": {"cell": {"a": 7.932, "c": 5.017}, "sites": [["Y", "3d", 0.3152, 0.072, 0], ["Ga", "1a", 0, 0, 0.4573], ["Ga", "1b", "1/3", "2/3", 0.9866], ["Ga", "3d", 0.0937, 0.6643, 0.4845], ["Si", "1c", "2/3", "1/3", 0.5403], ["O", "1a", 0, 0, 0.8141], ["O", "1c", "2/3", "1/3", 0.2181], ["O", "3d", 0.0203, 0.8107, 0.2717], ["O", "3d", 0.1075, 0.5119, 0.2258], ["O", "3d", 0.182, 0.4397, 0.7463], ["O", "3d", 0.4704, 0.3191, 0.6747]], "relaxed_in": "r²SCAN", "starting_structure": "a guess, made by putting other elements into another crystal's structure, and relaxing or resizing it with learned potentials"}, "ground_state": {"method": "r²SCAN", "program": "dft", "energy_above_hull_meV_per_atom": 56, "magnetic_order": "none"}, "notes_on_the_results": {"notes": ["ε∞ is 3.60 and ε₀ is 24.0, and 1/ε∞ − 1/ε₀, as a mean over directions, is 0.236. The longitudinal polar modes that screen most lie between 16 and 112 meV. One mean stands for them only roughly.", "Electrons, at Γ: the conductivity mass is 0.40, and α uses ⟨√m⟩² = 0.40. Summed over the polar modes, α is 2.56, and with a mean phonon of 51 meV the length √(ħ/2mω) is 13.7 Å. The polaron is bound by 136 meV, and its mass is 0.66.", "Holes, at M: the conductivity mass is 4.4, and α uses ⟨√m⟩² = 8.4. Summed over the polar modes, α is 11.62, and with a mean phonon of 52 meV the length √(ħ/2mω) is 3.0 Å. The polaron is bound by 897 meV, and its mass is 7800. With the band's anisotropy, the coupling is taken to add to the polaron's mass as α = 17.95 would in a round band. By direction and band, the masses run from about 2.1 to 46 or more, so one mass stands for them only roughly. The polaron's binding and mass are unsure, since so strongly coupled a carrier may well trap itself and hop, which a large polaron's model doesn't describe. None of these numbers for the holes counts as a value, since in r²SCAN another valley at a point near k = (0, 0, 0.23), or a flat stretch of the band, lies within 0.05 eV of their edge, and the model leaves that out."]}, "run_times": {"this_property": ["r²SCAN DFPT Γ-point phonons, permittivity and Born charges with their ground state (23 atoms, 36 k-points, further k-points of its own for the field's response): 88 s on 16 vCPUs (Intel Xeon).", "r²SCAN single point with band energies, 2 runs (23 atoms, 36 k-points): 27 s (bands at 77 k-points) and 77 s (bands at 189 k-points) on 16 vCPUs (Intel Xeon).", "r²SCAN single point with band energies, 2 runs (23 atoms, 36 k-points, bands at 26 k-points): 41 to 42 s each on 4 vCPUs (Intel Xeon).", "Together these used 57 vCPU-minutes."]}}